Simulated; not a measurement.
{"series": "Fluorite oxides with 4 Y on cation sites and 4 Nb on cation sites, in a cell of 32 formula units, stress-free", "what_changes": "the host", "about": "These values are gathered from the members' own records, and the series may have further members that aren't given here. A pair of members is compared in the methods that have both. The methods disagree on it if two put it in opposite orders, each by more than any stated margin, and it's otherwise too close to tell if one is within that margin. Signs are counted likewise. A percentage is null where the mean size is within the margin. Agreement between methods doesn't show that they're right.", "quantities": [{"quantity": "the monoclinic (P2₁/c) phase's energy over the polar phase's, in meV per formula unit", "methods_and_checks": ["DFT, from structures that the learned potential PET-MAD proposed. Each semilocal functional has its own relaxations, and any other method is a single point on those of r²SCAN+rVV10. The nearest checks against measurements follow, for r²SCAN+rVV10. The tetragonal phase's energy over the monoclinic's at 0 K, against the heats of that change in hot HfO2 and ZrO2: 28% too high on 2 values (mark 30%); the change is 98% off. This missed our marks. Whether the dopants with which one lab found a high remanent polarisation (Y, La, Sr, Ba, Nd, Sm and Er) favour polar over monoclinic HfO2, at 6.25%, more than those with a low one (Al, Ga, In, Mg, Co and Ni): 42 of 42 pairs go the right way. This met our marks. The order within either group wasn't tested. Which way HfO2's phases move with more Y, Sr, Ba, Mg or Ce, against experiment: 5 of 6 go the right way. This met our marks. The wrong one is Mg's."], "members": [{"member": "Hf0.5Zr0.5O2", "r²SCAN+rVV10": -20.0, "r²SCAN": -35.4, "PBEsol": -38.7, "LDA": -26.8, "HSE06": -44.6}, {"member": "HfO2", "r²SCAN": -39.1, "PBEsol": -41.0, "HSE06": -46.9}, {"member": "ZrO2", "r²SCAN+rVV10": -15.8, "r²SCAN": -30.5, "PBEsol": -35.2, "LDA": -22.9, "HSE06": -40.7}]}, {"quantity": "the tetragonal (P4₂/nmc) phase's energy over the polar phase's, in meV per formula unit", "methods_and_checks": ["DFT, from structures that the learned potential PET-MAD proposed. Each semilocal functional has its own relaxations, and any other method is a single point on those of r²SCAN+rVV10. The nearest checks against measurements follow, for r²SCAN+rVV10. The tetragonal phase's energy over the monoclinic's at 0 K, against the heats of that change in hot HfO2 and ZrO2: 28% too high on 2 values (mark 30%); the change is 98% off. This missed our marks. Whether the dopants with which one lab found a high remanent polarisation (Y, La, Sr, Ba, Nd, Sm and Er) favour polar over monoclinic HfO2, at 6.25%, more than those with a low one (Al, Ga, In, Mg, Co and Ni): 42 of 42 pairs go the right way. This met our marks. The order within either group wasn't tested. Which way HfO2's phases move with more Y, Sr, Ba, Mg or Ce, against experiment: 5 of 6 go the right way. This met our marks. The wrong one is Mg's."], "members": [{"member": "Hf0.5Zr0.5O2", "r²SCAN+rVV10": -7.6, "r²SCAN": -6.5, "PBEsol": -4.5, "LDA": -10.7, "HSE06": -9.5}, {"member": "HfO2", "r²SCAN": 8.9, "PBEsol": 9.9, "HSE06": 3.1}, {"member": "ZrO2", "r²SCAN+rVV10": -23.3, "r²SCAN": -21.1, "PBEsol": -18.3, "LDA": -27.8, "HSE06": -21.0}]}, {"quantity": "the polar phase's gap, in eV", "methods_and_checks": ["DFT, from structures that the learned potential PET-MAD proposed. Each semilocal functional has its own relaxations, and any other method is a single point on those of r²SCAN+rVV10. The gap counts a defect's level. The nearest checks against measurements follow. The HSE06 gap, against a film of Hf0.5Zr0.5O2: 6% too high on 1 value (mark 10%). This met our marks."], "members": [{"member": "Hf0.5Zr0.5O2", "r²SCAN+rVV10": 3.46, "r²SCAN": 3.49, "PBEsol": 3.04, "LDA": 3.05, "HSE06": 4.55}, {"member": "HfO2", "r²SCAN+rVV10": 3.45, "r²SCAN": 3.47, "PBEsol": 3.04, "LDA": 3.04, "HSE06": 4.54}, {"member": "ZrO2", "r²SCAN+rVV10": 3.5, "r²SCAN": 3.53, "PBEsol": 3.08, "LDA": 3.07, "HSE06": 4.59}], "agreement": {"margin": 0.03, "all methods": {"on_each_member's_sign": {"agree": 3, "disagree": 0}, "on_each_pair's_order": {"agree": 0, "disagree": 0, "too_close_to_tell": 3}}, "r²SCAN against r²SCAN+rVV10": {"on_each_member's_sign": {"agree": 3, "disagree": 0}, "on_each_pair's_order": {"agree": 2, "disagree": 0, "too_close_to_tell": 1}, "mean_difference": 0.0267, "mean_absolute_difference_as_percent_of_the_mean_size": 0.8, "mean_absolute_difference_in_changes_between_members_as_percent_of_their_mean_size": 20.0}, "PBEsol against r²SCAN+rVV10": {"on_each_member's_sign": {"agree": 3, "disagree": 0}, "on_each_pair's_order": {"agree": 2, "disagree": 0, "too_close_to_tell": 1}, "mean_difference": -0.417, "mean_absolute_difference_as_percent_of_the_mean_size": 12.0, "mean_absolute_difference_in_changes_between_members_as_percent_of_their_mean_size": 20.0}, "LDA against r²SCAN+rVV10": {"on_each_member's_sign": {"agree": 3, "disagree": 0}, "on_each_pair's_order": {"agree": 0, "disagree": 0, "too_close_to_tell": 3}, "mean_difference": -0.417, "mean_absolute_difference_as_percent_of_the_mean_size": 12.0, "mean_absolute_difference_in_changes_between_members_as_percent_of_their_mean_size": 40.0}, "HSE06 against r²SCAN+rVV10": {"on_each_member's_sign": {"agree": 3, "disagree": 0}, "on_each_pair's_order": {"agree": 2, "disagree": 0, "too_close_to_tell": 1}, "mean_difference": 1.09, "mean_absolute_difference_as_percent_of_the_mean_size": 31.4, "mean_absolute_difference_in_changes_between_members_as_percent_of_their_mean_size": 0.0}}}, {"quantity": "the barrier to uniform reversal by the tetragonal structure, in meV per formula unit", "methods_and_checks": ["DFT, from structures that the learned potential PET-MAD proposed. Each semilocal functional has its own relaxations, and any other method is a single point on those of r²SCAN+rVV10. A barrier is its top over the starting state, so it leaves out the larger climb from any lower structure on the way. Barriers have no measured values. The nearest checks against measurements follow, for r²SCAN+rVV10. The steepest slope of a uniform reversal's energy against its polarisation, on the route where it's least, against the coercive fields along c of (111) HfO2 films with Ce, Y or Zr: 7.7 times as large on 5 values (mark 50%). This missed our marks. Films switch by nuclei and moving walls."], "members": [{"member": "Hf0.5Zr0.5O2", "r²SCAN+rVV10": 33.9, "r²SCAN": 31.1, "PBEsol": 34.4, "LDA": 34.8, "HSE06": 30.4}, {"member": "HfO2", "r²SCAN+rVV10": 50.0, "r²SCAN": 46.8, "PBEsol": 48.4, "LDA": 49.5, "HSE06": 43.6}, {"member": "ZrO2", "r²SCAN+rVV10": 23.8, "r²SCAN": 21.2, "PBEsol": 25.5, "LDA": 24.9, "HSE06": 21.1}], "agreement": {"margin": 2.0, "all methods": {"on_each_member's_sign": {"agree": 3, "disagree": 0}, "on_each_pair's_order": {"agree": 3, "disagree": 0}}, "r²SCAN against r²SCAN+rVV10": {"on_each_member's_sign": {"agree": 3, "disagree": 0}, "on_each_pair's_order": {"agree": 3, "disagree": 0}, "mean_difference": -2.87, "mean_absolute_difference_as_percent_of_the_mean_size": 8.0, "mean_absolute_difference_in_changes_between_members_as_percent_of_their_mean_size": 2.3}, "PBEsol against r²SCAN+rVV10": {"on_each_member's_sign": {"agree": 3, "disagree": 0}, "on_each_pair's_order": {"agree": 3, "disagree": 0}, "mean_difference": 0.2, "mean_absolute_difference_as_percent_of_the_mean_size": 3.5, "mean_absolute_difference_in_changes_between_members_as_percent_of_their_mean_size": 12.6}, "LDA against r²SCAN+rVV10": {"on_each_member's_sign": {"agree": 3, "disagree": 0}, "on_each_pair's_order": {"agree": 3, "disagree": 0}, "mean_difference": 0.5, "mean_absolute_difference_as_percent_of_the_mean_size": 2.3, "mean_absolute_difference_in_changes_between_members_as_percent_of_their_mean_size": 6.1}, "HSE06 against r²SCAN+rVV10": {"on_each_member's_sign": {"agree": 3, "disagree": 0}, "on_each_pair's_order": {"agree": 3, "disagree": 0}, "mean_difference": -4.2, "mean_absolute_difference_as_percent_of_the_mean_size": 11.7, "mean_absolute_difference_in_changes_between_members_as_percent_of_their_mean_size": 14.1}}}, {"quantity": "the barrier to uniform reversal across the cation planes, in meV per formula unit", "methods_and_checks": ["DFT, from structures that the learned potential PET-MAD proposed. Each semilocal functional has its own relaxations, and any other method is a single point on those of r²SCAN+rVV10. A barrier is its top over the starting state, so it leaves out the larger climb from any lower structure on the way. Barriers have no measured values. The nearest checks against measurements follow, for r²SCAN+rVV10. The steepest slope of a uniform reversal's energy against its polarisation, on the route where it's least, against the coercive fields along c of (111) HfO2 films with Ce, Y or Zr: 7.7 times as large on 5 values (mark 50%). This missed our marks. Films switch by nuclei and moving walls."], "members": [{"member": "Hf0.5Zr0.5O2", "r²SCAN+rVV10": 127.5, "r²SCAN": 138.9, "PBEsol": 130.3, "LDA": 129.0, "HSE06": 156.3}, {"member": "HfO2", "r²SCAN+rVV10": 141.3, "r²SCAN": 152.5, "PBEsol": 142.6, "LDA": 141.7, "HSE06": 168.2}, {"member": "ZrO2", "r²SCAN+rVV10": 116.2, "r²SCAN": 127.9, "PBEsol": 120.0, "LDA": 118.7, "HSE06": 146.2}], "agreement": {"margin": 2.0, "all methods": {"on_each_member's_sign": {"agree": 3, "disagree": 0}, "on_each_pair's_order": {"agree": 3, "disagree": 0}}, "r²SCAN against r²SCAN+rVV10": {"on_each_member's_sign": {"agree": 3, "disagree": 0}, "on_each_pair's_order": {"agree": 3, "disagree": 0}, "mean_difference": 11.4, "mean_absolute_difference_as_percent_of_the_mean_size": 8.9, "mean_absolute_difference_in_changes_between_members_as_percent_of_their_mean_size": 2.0}, "PBEsol against r²SCAN+rVV10": {"on_each_member's_sign": {"agree": 3, "disagree": 0}, "on_each_pair's_order": {"agree": 3, "disagree": 0}, "mean_difference": 2.63, "mean_absolute_difference_as_percent_of_the_mean_size": 2.1, "mean_absolute_difference_in_changes_between_members_as_percent_of_their_mean_size": 10.0}, "LDA against r²SCAN+rVV10": {"on_each_member's_sign": {"agree": 3, "disagree": 0}, "on_each_pair's_order": {"agree": 3, "disagree": 0}, "mean_difference": 1.47, "mean_absolute_difference_as_percent_of_the_mean_size": 1.1, "mean_absolute_difference_in_changes_between_members_as_percent_of_their_mean_size": 8.4}, "HSE06 against r²SCAN+rVV10": {"on_each_member's_sign": {"agree": 3, "disagree": 0}, "on_each_pair's_order": {"agree": 3, "disagree": 0}, "mean_difference": 28.6, "mean_absolute_difference_as_percent_of_the_mean_size": 22.3, "mean_absolute_difference_in_changes_between_members_as_percent_of_their_mean_size": 12.4}}}, {"quantity": "the barrier on the lowest free path found, in meV per formula unit", "methods_and_checks": ["DFT, from structures that the learned potential PET-MAD proposed. Each semilocal functional has its own relaxations, and any other method is a single point on those of r²SCAN+rVV10. A barrier is its top over the starting state, so it leaves out the larger climb from any lower structure on the way. On a free path the rows of atoms needn't reverse in step, so its barrier depends on the cell's size. The main method is r²SCAN+rVV10. The other methods have only the saddle that is highest in the main one. Barriers have no measured values. The nearest checks against measurements follow, for r²SCAN+rVV10. The steepest slope of a uniform reversal's energy against its polarisation, on the route where it's least, against the coercive fields along c of (111) HfO2 films with Ce, Y or Zr: 7.7 times as large on 5 values (mark 50%). This missed our marks. Films switch by nuclei and moving walls."], "members": [{"member": "Hf0.5Zr0.5O2", "note": "Its own record lists a doubt. On the free path HSE06 has only a point at the r²SCAN+rVV10 top, and is much lower there. Its own top may lie elsewhere on that path and be higher.", "r²SCAN+rVV10": 21.5, "r²SCAN": 16.9, "PBEsol": 22.3, "LDA": 25.3, "HSE06": 13.5}, {"member": "HfO2", "r²SCAN+rVV10": 35.9, "r²SCAN": 32.0, "PBEsol": 35.0, "LDA": 36.1, "HSE06": 26.5}, {"member": "ZrO2", "note": "Its own record lists a doubt. On the free path HSE06 has only a point at the r²SCAN+rVV10 top, and is much lower there. Its own top may lie elsewhere on that path and be higher.", "r²SCAN+rVV10": 13.7, "r²SCAN": 9.9, "PBEsol": 15.9, "LDA": 16.3, "HSE06": 8.1}], "agreement": {"margin": 2.0, "all methods": {"on_each_member's_sign": {"agree": 3, "disagree": 0}, "on_each_pair's_order": {"agree": 3, "disagree": 0}}, "r²SCAN against r²SCAN+rVV10": {"on_each_member's_sign": {"agree": 3, "disagree": 0}, "on_each_pair's_order": {"agree": 3, "disagree": 0}, "mean_difference": -4.1, "mean_absolute_difference_as_percent_of_the_mean_size": 17.3, "mean_absolute_difference_in_changes_between_members_as_percent_of_their_mean_size": 3.6}, "PBEsol against r²SCAN+rVV10": {"on_each_member's_sign": {"agree": 3, "disagree": 0}, "on_each_pair's_order": {"agree": 3, "disagree": 0}, "mean_difference": 0.7, "mean_absolute_difference_as_percent_of_the_mean_size": 5.5, "mean_absolute_difference_in_changes_between_members_as_percent_of_their_mean_size": 14.0}, "LDA against r²SCAN+rVV10": {"on_each_member's_sign": {"agree": 3, "disagree": 0}, "on_each_pair's_order": {"agree": 3, "disagree": 0}, "mean_difference": 2.2, "mean_absolute_difference_as_percent_of_the_mean_size": 9.3, "mean_absolute_difference_in_changes_between_members_as_percent_of_their_mean_size": 16.2}, "HSE06 against r²SCAN+rVV10": {"on_each_member's_sign": {"agree": 3, "disagree": 0}, "on_each_pair's_order": {"agree": 3, "disagree": 0}, "mean_difference": -7.67, "mean_absolute_difference_as_percent_of_the_mean_size": 32.3, "mean_absolute_difference_in_changes_between_members_as_percent_of_their_mean_size": 17.1}}}, {"quantity": "the polarisation that reverses by the tetragonal structure, in μC/cm²", "methods_and_checks": ["DFT, from structures that the learned potential PET-MAD proposed. Each semilocal functional has its own relaxations, and any other method is a single point on those of r²SCAN+rVV10. The nearest checks against measurements follow, for r²SCAN+rVV10. The polarisation by the tetragonal route, against spontaneous ones inferred from Y-doped HfO2 films: 12% off on 3 values (mark 20%). This met our marks. That polarisation, against √3 times the remanent one of (111) HfO2 films with Ce, Y or Zr: 2.1 times as large on 5 values (mark 20%); the changes are 46% off; 2 of 2 go the right way. This missed our marks. A remanent value counts only the part of a film that is polar and switches."], "members": [{"member": "Hf0.5Zr0.5O2", "r²SCAN+rVV10": 53.0, "r²SCAN": 50.2, "PBEsol": 53.5, "LDA": 56.1}, {"member": "HfO2", "r²SCAN+rVV10": 53.6, "r²SCAN": 50.9, "PBEsol": 53.9, "LDA": 56.5}, {"member": "ZrO2", "r²SCAN+rVV10": 52.5, "r²SCAN": 49.4, "PBEsol": 53.2, "LDA": 55.8}], "agreement": {"margin": 0.3, "all methods": {"on_each_member's_sign": {"agree": 3, "disagree": 0}, "on_each_pair's_order": {"agree": 2, "disagree": 0, "too_close_to_tell": 1}}, "r²SCAN against r²SCAN+rVV10": {"on_each_member's_sign": {"agree": 3, "disagree": 0}, "on_each_pair's_order": {"agree": 3, "disagree": 0}, "mean_difference": -2.87, "mean_absolute_difference_as_percent_of_the_mean_size": 5.4, "mean_absolute_difference_in_changes_between_members_as_percent_of_their_mean_size": 36.4}, "PBEsol against r²SCAN+rVV10": {"on_each_member's_sign": {"agree": 3, "disagree": 0}, "on_each_pair's_order": {"agree": 2, "disagree": 0, "too_close_to_tell": 1}, "mean_difference": 0.5, "mean_absolute_difference_as_percent_of_the_mean_size": 0.9, "mean_absolute_difference_in_changes_between_members_as_percent_of_their_mean_size": 36.4}, "LDA against r²SCAN+rVV10": {"on_each_member's_sign": {"agree": 3, "disagree": 0}, "on_each_pair's_order": {"agree": 2, "disagree": 0, "too_close_to_tell": 1}, "mean_difference": 3.1, "mean_absolute_difference_as_percent_of_the_mean_size": 5.8, "mean_absolute_difference_in_changes_between_members_as_percent_of_their_mean_size": 36.4}}}, {"quantity": "the polarisation that reverses across the cation planes, in μC/cm²", "methods_and_checks": ["DFT, from structures that the learned potential PET-MAD proposed. Each semilocal functional has its own relaxations, and any other method is a single point on those of r²SCAN+rVV10. The nearest checks against measurements follow, for r²SCAN+rVV10. The polarisation by the tetragonal route, against spontaneous ones inferred from Y-doped HfO2 films: 12% off on 3 values (mark 20%). This met our marks. That polarisation, against √3 times the remanent one of (111) HfO2 films with Ce, Y or Zr: 2.1 times as large on 5 values (mark 20%); the changes are 46% off; 2 of 2 go the right way. This missed our marks. A remanent value counts only the part of a film that is polar and switches."], "members": [{"member": "Hf0.5Zr0.5O2", "r²SCAN+rVV10": 67.0, "r²SCAN": 69.1, "PBEsol": 66.9, "LDA": 66.3}, {"member": "HfO2", "r²SCAN+rVV10": 67.5, "r²SCAN": 69.4, "PBEsol": 67.4, "LDA": 66.8}, {"member": "ZrO2", "r²SCAN+rVV10": 66.9, "r²SCAN": 69.2, "PBEsol": 66.8, "LDA": 66.2}], "agreement": {"margin": 0.3, "all methods": {"on_each_member's_sign": {"agree": 3, "disagree": 0}, "on_each_pair's_order": {"agree": 0, "disagree": 0, "too_close_to_tell": 3}}, "r²SCAN against r²SCAN+rVV10": {"on_each_member's_sign": {"agree": 3, "disagree": 0}, "on_each_pair's_order": {"agree": 0, "disagree": 0, "too_close_to_tell": 3}, "mean_difference": 2.1, "mean_absolute_difference_as_percent_of_the_mean_size": 3.1, "mean_absolute_difference_in_changes_between_members_as_percent_of_their_mean_size": 66.7}, "PBEsol against r²SCAN+rVV10": {"on_each_member's_sign": {"agree": 3, "disagree": 0}, "on_each_pair's_order": {"agree": 2, "disagree": 0, "too_close_to_tell": 1}, "mean_difference": -0.1, "mean_absolute_difference_as_percent_of_the_mean_size": 0.1, "mean_absolute_difference_in_changes_between_members_as_percent_of_their_mean_size": 0.0}, "LDA against r²SCAN+rVV10": {"on_each_member's_sign": {"agree": 3, "disagree": 0}, "on_each_pair's_order": {"agree": 2, "disagree": 0, "too_close_to_tell": 1}, "mean_difference": -0.7, "mean_absolute_difference_as_percent_of_the_mean_size": 1.0, "mean_absolute_difference_in_changes_between_members_as_percent_of_their_mean_size": 0.0}}}]}